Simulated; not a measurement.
{"formula": "WSi2", "space_group": "P6_222", "property": "electronic permittivity and Born charges", "method": {"name": "HSE06 perturbation theory, with the ions held, on the structure from r²SCAN", "program": "dft", "known_error": "In our tests of HSE06 on 19 crystals without moments, the electronic permittivity was typically 2% from the measured one, and at worst 35% too low."}, "notes": ["The indices and the reflectance, at normal incidence, hold well below the gap and above the vibrations, and the polarisability is by Clausius and Mossotti's relation. A single permittivity is a mean over directions, and the single index and the reflectance follow from the mean electronic permittivity. The principal indices are listed lowest first, and the birefringence is their spread.", "Tensors have x along a and y in the plane of a and b, and a Born tensor is that of the atom at its site's listed position, with a row for each direction of the field.", "The structure's stability wasn't tested in HSE06.", "The values leave out spin–orbit coupling.", "The remaining notes are on the crystal's structure and ground state.", "A real form can lie above another if it is made at high pressure or temperature. DFT can also misrank two forms, as r²SCAN puts rutile above anatase, and hcp Co above bcc.", "In an intermetallic compound, boride, carbide or silicide of a transition metal, the gap in r²SCAN can be too wide as well as too narrow."], "caution": "Some of these results are doubtful; see the notes after them.", "values": {"electronic_permittivity": 23.8, "refractive_index": 4.88, "principal_refractive_indices": [4.799, 4.923, 4.923], "birefringence": 0.124, "reflectance_below_the_gap": 0.436, "electronic_polarisability_Å3_per_formula_unit": 8.44, "electronic_permittivity_tensor": [[24.2, 0, 0], [0, 24.2, 0], [0, 0, 23.0]], "born_charges_e": [{"site": "W", "mean": -8.01, "tensor": [[-7.26, 0, 0], [0, -8.75, 0], [0, 0, -8.02]]}, {"site": "Si", "mean": 4.0, "tensor": [[4.14, 0, 0.73], [0, 3.86, 0], [1.23, 0, 4.01]]}]}, "measured": ["Measured on WSi2 (C11b, I4/mmm): refractive index 1.073 (single crystal, at 193.7 nm, along c, reflectivity and ellipsometry).", "Measured on WSi2 (C11b, I4/mmm): refractive index 3.369 (single crystal, at 400 nm, along c, reflectivity and ellipsometry)."], "structure": {"cell": {"a": 4.579, "c": 6.609}, "sites": [["W", "3c", 0.5, 0, 0], ["Si", "6i", 0.1636, 0.3272, 0]], "relaxed_in": "r²SCAN", "starting_structure": "a calculated one from the Materials Project"}, "ground_state": {"method": "r²SCAN", "program": "dft", "energy_above_hull_meV_per_atom": 72, "magnetic_order": "none"}, "notes_on_the_results": {"notes": ["Where the gap without exact exchange is narrow or closed, as it is here, HSE06's electronic permittivity can be far off.", "The remaining notes are on the crystal's structure and ground state.", "The crystal lies 72 meV per atom above another structure of this formula, a measured one (COD 1532195) in space group I4/mmm."]}, "run_times": {"this_property": ["HSE06 single point (9 atoms, 100 k-points): 17 s on 16 vCPUs (AMD EPYC).", "HSE06 DFPT permittivity and Born charges with their ground state (9 atoms, 100 k-points, 1,152-point k-mesh for the field's response in a reduced basis, 18-point k-mesh for the exact exchange in that response): 6.3 min on 16 vCPUs (AMD EPYC).", "Together these used 1.7 vCPU-hours."]}}